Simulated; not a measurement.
{"formula": "KGdMgSe3", "space_group": "Cmcm", "property": "magnetic ground state among collinear orders", "method": {"name": "r²SCAN+rVV10", "program": "dft", "known_error": "On compounds whose moments are Gd's in our tests, it told rightly whether a magnet has a net moment or is an antiferromagnet in 74 of 88, and gave a net moment to 14 of the 68 antiferromagnets. Its competing phases and elements may have used any of our builds. Put on one zero, their energies agreed within 0.13 meV per atom in nine of ten, but about one magnetic run in fifty ended in another state."}, "notes": ["The moments are spins alone, and a site's is that within a sphere whose radius is about 0.4 of its atom's shortest bond.", "The gap in r²SCAN+rVV10 is typically 20 to 30% too narrow, by our tests."], "caution": "Some of these results are doubtful; see the notes after them.", "structure": {"cell": {"a": 4.232, "b": 14.442, "c": 11.182}, "sites": [["K", "4c", 0, 0.2555, 0.25], ["Gd", "4a", 0, 0, 0], ["Mg", "4c", 0, 0.5365, 0.25], ["Se", "4c", 0, 0.9335, 0.25], ["Se", "8f", 0, 0.3707, 0.5597]], "relaxed_in": "r²SCAN+rVV10", "starting_structure": "a calculated one from the Alexandria database"}, "values": {"magnetic_order": "antiferromagnetic", "kind_of_order_is_decided_in_this_method": true, "net_moment_μB_per_formula_unit": 0.0, "site_moments_μB": {"Gd": [6.99, -6.99]}, "list_of_orders": [{"order": "the ground state's order (spins opposed in all of the Gd–Gd pairs at 4.23 Å, all at 5.59 Å and half at 7.52 Å)", "energy_meV_per_magnetic_atom": -2.6}, {"order": "spins opposed in all of the Gd–Gd pairs at 4.23 Å, half at 5.59 Å and half at 7.52 Å", "energy_meV_per_magnetic_atom": -2.2}, {"order": "spins opposed in all of the Gd–Gd pairs at 4.23 Å, none at 5.59 Å and half at 7.52 Å", "energy_meV_per_magnetic_atom": -1.6}, {"order": "spins opposed in none of the Gd–Gd pairs at 4.23 Å, all at 5.59 Å and all at 7.52 Å", "energy_meV_per_magnetic_atom": -1.1}, {"order": "parallel spins", "energy_meV_per_magnetic_atom": 0}]}, "ground_state": {"method": "r²SCAN+rVV10", "program": "dft", "energy_above_hull_meV_per_atom": 67}, "notes_on_the_results": {"notes": ["By their coarse meshes of k-points, the list's energies can be several meV off.", "Spins are opposed in all of the Gd–Gd pairs at 4.23 Å and in all at 5.59 Å. The spins form alternating (112) layers, 3.3 Å apart. The pairs that Se bridges at over 140° are Gd–Se–Gd at 5.59 Å (142°), all opposed.", "This is the lowest state found from nine collinear starts. The list's distances and energies, per Gd, are from rougher runs with fewer k-points, on the structure relaxed from parallel spins. With the full k-points, and relaxed only where that promised a gain, this state lies 2.4 meV per Gd below parallel spins. Relaxing this order promised next to no gain, so its structure is the one to which the parallel start relaxed. The list leaves out further states, from −1.0 up."]}}